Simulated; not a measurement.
{"formula": "TiNb5", "space_group": "Cmmm", "property": "relaxed structure and formation energy", "method": {"name": "r²SCAN", "program": "dft", "known_error": "On alloys and other crystals with few anions or none in our tests, it missed measured formation enthalpies by 0.05 eV per atom and volumes by 1.5% on average. Its competing phases and elements may have used any of our builds. Put on one zero, their energies agreed within 0.13 meV per atom in nine of ten, but about one magnetic run in fifty ended in another state."}, "notes": ["A learned potential took the relaxation's first steps, and DFT finished it. No distortion of lower symmetry was looked for, except any that an order of spins or orbitals brings, so the crystal may be unstable against one.", "The hull is built from a list of measured and predicted phases of these elements, in the same method. Most of those were relaxed by a learned potential and then loosely by DFT, which in a few left the potential's cell as it was.", "In our tests the cohesive energies of 22 transition metals missed by 0.4 eV per atom on average, and a compound carries its elements' errors in proportion.", "The states at the Fermi level are averaged over about 0.1 eV.", "A label such as Nb1 counts that element's sites, in the structure's order.", "The formation energy is relative to ω-Ti (lower in r²SCAN than its usual form) and bcc Nb.", "Our list of phases has no other structure of this formula, so none was compared."], "structure": {"cell": {"a": 4.658, "b": 13.899, "c": 3.309}, "sites": [["Ti", "2a", 0, 0, 0], ["Nb", "2c", 0.5, 0, 0.5], ["Nb", "4i", 0, 0.3373, 0], ["Nb", "4j", 0, 0.1701, 0.5]], "relaxed_in": "r²SCAN", "before_relaxation": {"source": "a calculated one from the Alexandria database", "space_group": "Cmmm", "cell": {"a": 4.679, "b": 13.96, "c": 3.309}, "sites": [["Ti", "2a", 0, 0, 0], ["Nb", "2c", 0.5, 0, 0.5], ["Nb", "4i", 0, 0.3368, 0], ["Nb", "4j", 0, 0.1692, 0.5]]}}, "values": {"formation_energy_eV_per_atom": 0.02, "energy_above_hull_meV_per_atom": 20, "cohesive_energy_eV_per_atom": 6.12, "band_gap_eV": 0.0, "states_at_fermi_level_per_eV_per_atom": 1.47, "unenhanced_sommerfeld_coefficient_mJ_per_K2_per_mol_of_atoms": 3.47, "density_g_per_cm3": 7.94, "volume_Å3_per_atom": 17.85, "magnetic_order": "none", "dimensions_of_bonding": 3, "is_polar": false, "nearest_neighbours_Å": {"Nb–Nb": 2.8, "Ti–Nb": 2.86}, "neighbours": {"Ti": "12 Nb (4 at 2.86, 4 at 2.89 and 4 at 3.25 Å) and 2 Ti at 3.31 Å", "Nb1": "10 Nb (4 at 2.80, 2 at 3.31 and 4 at 3.32 Å) and 4 Ti at 2.86 Å", "Nb2": "12 Nb (8 at 2.80 to 2.86 and 4 at 3.31 to 3.36 Å) and 2 Ti at 3.25 Å", "Nb3": "12 Nb (6 at 2.85 to 2.86 and 6 at 3.22 to 3.32 Å) and 2 Ti at 2.89 Å"}, "lowest_mixture_of_other_formulas": [{"formula": "Nb", "share_of_atoms": 0.833}, {"formula": "Ti", "share_of_atoms": 0.167}], "energy_above_that_mixture_meV_per_atom": 20}, "notes_on_the_results": {"notes": ["The relaxed crystal is itself among the listed phases, one from Alexandria.", "No lower state came from starting with parallel or opposed spins."]}, "run_times": {"relaxation_and_ground_state": ["The learned potential PET-MAD, first guess at the structure, which DFT may not use (6 atoms): 12 s on 4 vCPUs (Intel Xeon).", "r²SCAN single point, 16 runs: from 3 s (6 atoms, 288 k-points, light settings) to 47 s (12 atoms, 144 k-points, spin-polarised, light settings) on 4 vCPUs, summing to 3.7 min.", "r²SCAN relaxation (6 atoms, 336 k-points, 6 steps): 7 s on 4 vCPUs (AMD EPYC 9R45).", "r²SCAN relaxation (6 atoms, 864 k-points, 6 steps): 7 s on 16 vCPUs (AMD EPYC).", "r²SCAN single point with band energies (6 atoms, 384 k-points, bands at 318 k-points): 11 s on 4 vCPUs (Intel Xeon 6975P-C).", "Together these used 19 vCPU-minutes."]}}